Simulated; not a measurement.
{"formula": "KCr(PO4)F", "space_group": "Pna2_1", "property": "effective masses", "method": {"name": "r²SCAN+U without spin–orbit coupling or phonons, as the bare bands' conductivity masses, averaged over each edge's carriers at 300 K", "program": "The DFT code and BoltzTraP2 26.3.1"}, "notes": ["A carrier's mass is the harmonic mean over directions.", "The distance to the next band is the least at one k-point, among the states within 0.1 eV of the edge.", "A density-of-states mass is that of one band with both spins which would hold as many carriers.", "The moments are held in their order, which a real crystal may have lost at 300 K. Another order, even of nearly the same energy, can halve or double a heavy mass.", "These masses can depend strongly on the U, and with the same U two codes differed by a quarter in one of our tests. Real carriers in such a crystal may hop as small polarons, which are left out.", "Coordinates of k are in the reciprocal axes of the conventional cell.", "The remaining notes are on the crystal's structure and ground state.", "In our tests on oxides, the gap in r²SCAN with a U missed measured ones by 0.5 eV on average, and was about as often too wide as too narrow.", "r²SCAN+U can choose the wrong magnetic order, or give one to a crystal that really has none."], "caution": "Some of these results are doubtful; see the notes after them.", "values": {"electron_mass_mₑ": 5.3, "electron_masses_by_direction_mₑ": {"along a": 2.8, "along c": 5.7, "along b": 39}, "electron_density_of_states_mass_mₑ": 3.5, "effective_density_of_conduction_states_at_300_K_per_cm3": 1.6e+20, "conduction_bottom_at": "Γ", "distance_to_the_next_conduction_band_of_its_spin_eV": 0.0, "distance_to_the_conduction_bottom_of_the_other_spin_eV": 1.05, "hole_mass_mₑ": 11, "hole_masses_by_direction_mₑ": {"along c": 6.7, "along b": 12, "along a": 26}, "hole_density_of_states_mass_mₑ": 8.3, "effective_density_of_valence_states_at_300_K_per_cm3": 6e+20, "valence_top_at": "near k = (0.5, 0.5, 0.33)", "distance_to_the_next_valence_band_of_its_spin_eV": 0.0, "distance_to_the_valence_top_of_the_other_spin_eV": 0.93}, "structure": {"cell": {"a": 12.74, "b": 6.339, "c": 10.546}, "sites": [["K", "4a", 0.1045, 0.1989, 0], ["K", "4a", 0.1197, 0.7755, 0.2548], ["Cr", "4a", 0.1149, 0.499, 0.5528], ["Cr", "4a", 0.2473, 0.752, 0.8043], ["P", "4a", 0.0003, 0.3286, 0.3028], ["P", "4a", 0.1826, 0.0023, 0.5526], ["O", "4a", 0.0104, 0.5331, 0.6829], ["O", "4a", 0.0144, 0.4838, 0.4143], ["O", "4a", 0.0955, 0.8135, 0.8229], ["O", "4a", 0.0989, 0.1909, 0.2862], ["O", "4a", 0.1121, 0.1927, 0.5792], ["O", "4a", 0.1126, 0.8095, 0.5238], ["O", "4a", 0.2437, 0.5396, 0.9382], ["O", "4a", 0.2438, 0.456, 0.1655], ["F", "4a", 0.2278, 0.5296, 0.6783], ["F", "4a", 0.2276, 0.4779, 0.4252]], "relaxed_in": "r²SCAN+U (U = 1 eV on Cr)", "starting_structure": "a measured one from the Crystallography Open Database"}, "ground_state": {"method": "r²SCAN+U", "program": "dft", "energy_above_hull_meV_per_atom": 0, "magnetic_order": "ferromagnetic", "kind_of_order_is_decided_in_this_method": false}, "notes_on_the_results": {"notes": ["HSE06 puts the valence top at Γ, so the holes' masses may differ from these.", "The remaining notes are on the crystal's structure and ground state.", "The magnetic order is undecided, since the lowest states are too close to rank with confidence.", "The gap depends on the order: in r²SCAN+U and on the same k-points, another state, with opposed spins and no net moment, has a gap that is 0.10 eV wider."], "on_the_method": {"known_error": "We have no test on magnets or on bands as narrow as its electrons' and holes', whose masses depend strongly on the functional and the U, and whose real carriers often hop as small polarons."}}, "run_times": {"this_property": ["r²SCAN+U single point with band energies, 10 runs (64 atoms, 54 k-points, spin-polarised): from 87 s (bands at 13 k-points) to 18 min (bands at 160 k-points) on 16 vCPUs, summing to 79 min.", "BoltzTraP2, band interpolation and Boltzmann transport (64 atoms, 22 bands, 364 irreducible k-points): 9 s on 4 vCPUs (Intel Xeon).", "Together these used 21 vCPU-hours."]}}